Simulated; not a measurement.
{"formula": "Rb6Mn3Br14", "space_group": "P3", "property": "Bader charges", "method": {"name": "r²SCAN+U+rVV10 (U = 1.7 eV on Mn), with Bader's analysis of the density", "program": "our DFT code", "known_error": "In our tests on over 100 crystals, our DFT code's and VASP's mean charges of an element differed by 0.01 e in the median, and by about 0.3 e at most, in perchlorates, where our DFT code's match a calculation with all the electrons."}, "notes": ["Sites are numbered by element in the order of the structure's list, and are given only where an element's atoms differ by 0.05 e or more.", "A Bader charge is not an oxidation state: in a salt it's usually smaller, and in an alloy it also counts how the atoms share the space.", "Our own script averages the atoms' charges, and gives any maximum of the density on a bond between two like atoms of a non-metal or metalloid to those atoms.", "Electrons between the atoms, as in an electride, count as an atom's unless the density has a maximum there.", "The remaining notes are on the crystal's structure and ground state.", "r²SCAN+U+rVV10 can choose the wrong magnetic order, or give one to a crystal that really has none."], "caution": "The crystal's structure or ground state is in some doubt; see the notes after the results.", "values": {"mean_charges_e": {"Rb": 0.85, "Mn": 1.35, "Br": -0.65}, "charges_of_unlike_sites_e": {"Mn1": 1.3, "Mn2": 1.3, "Mn3": 1.45, "Br1": -0.74, "Br2": -0.75, "Br3": -0.73, "Br4": -0.74, "Br5": -0.55, "Br6": -0.55}, "mean_basin_volumes_Å3": {"Rb": 28.4, "Mn": 13.2, "Br": 42.3}}, "structure": {"cell": {"a": 11.912, "c": 6.764}, "sites": [["Rb", "3d", 0.0439, 0.4749, 0], ["Rb", "3d", 0.2878, 0.1992, 0.4997], ["Mn", "1a", 0, 0, 0.0722], ["Mn", "1b", "1/3", "2/3", 0.5767], ["Mn", "1c", "2/3", "1/3", 0.7412], ["Br", "1a", 0, 0, 0.7045], ["Br", "1b", "1/3", "2/3", 0.208], ["Br", "3d", 0.0686, 0.2237, 0.1975], ["Br", "3d", 0.1886, 0.7482, 0.7003], ["Br", "3d", 0.4691, 0.2593, 0.9535], ["Br", "3d", 0.5393, 0.1363, 0.5309]], "relaxed_in": "r²SCAN+U+rVV10 (U = 1.7 eV on Mn)", "starting_structure": "a calculated one from the Alexandria database"}, "ground_state": {"method": "r²SCAN+U+rVV10", "program": "our DFT code", "energy_above_hull_meV_per_atom": 59, "magnetic_order": "ferromagnetic", "kind_of_order_is_decided_in_this_method": false}, "notes_on_the_results": {"notes": ["The basins leave out 3% of the cell, where the density is under 0.001 electrons per bohr³.", "The remaining notes are on the crystal's structure and ground state.", "The magnetic order is undecided, since the lowest states are too close to rank with confidence.", "The Mn ions lie on a symmetry axis and, by a rough count from the net moment, may have their d level partly filled. Uniform strains that split it led to no clearly lower state, but no run started from a Jahn–Teller distortion that alternates from ion to ion. So r²SCAN+U+rVV10 could have missed a gap that needs such a distortion, or an order of the orbitals or charges.", "The ground state's Fermi level lies about 0.1 eV below a gap of about 2.3 eV, with 2 holes between them for every 23 atoms.", "The crystal comes out as a metal with its U, which suits insulators: a U favours moments, and an order of charges or orbitals that would open a gap can be missed."]}, "run_times": {"this_property": ["Our DFT code, r²SCAN+U+rVV10 single point with Bader charges (23 atoms, 144 k-points, spin-polarised): 5.5 min on 16 vCPUs (Intel Xeon)."]}}